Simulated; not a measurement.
{"formula": "SrIr2Al10", "space_group": "Cmcm", "property": "optical response and colour of a metal", "method": {"name": "r²SCAN", "program": "dft", "known_error": "In our tests on 21 metals, its reflectance near 633 nm missed the measured one by 4 percentage points in the median, but by 19 to 28 in copper, TiN and AuAl₂, and in an earlier test by 38 in VN."}, "notes": ["The spectrum is that of independent particles, without local fields or spin–orbit coupling. The free electrons' damping isn't calculated, but taken as 0.1 eV. The transitions between bands are smeared by 0.1 eV, and their lifetimes, which would smooth peaks and dips, are left out.", "A reflectance is a flat surface's at normal incidence, and the colour is that of its mirror reflection in daylight. They and ε are means over polarisations. The film is free-standing and has that mean ε, and the sunlight is AM1.5G. The sphere is far smaller than the wavelength, and a value for a range is a mean over photon energy.", "The lowest plasmon is taken as the first energy at which ε₁ rises through zero with an ε₂ under 2, or under 5 if that zero is sharp. The strongest peak of energy loss can lie far higher. Over 8 eV ε₁ often grazes zero, so the plasmon can be many eV wide, and another zero could have counted. Its energy hasn't been tested against measurement."], "values": {"unscreened_plasma_energy_of_free_electrons_eV": 2.61, "least_unscreened_plasma_energy_over_polarisations_eV": 2.47, "polarisation_of_plasmon_and_onset": "along c", "lowest_plasmon_eV": 16.69, "interband_onset_eV": null, "reflectance_percent": {"450 nm": 62, "550 nm": 61, "633 nm": 60, "650 nm": 60}, "permittivity_at_633_nm": {"ε1": 7.6, "ε2": 36}, "interband_ε2": {"0.5 eV": 42, "0.75 eV": 35, "1 eV": 35, "1.25 eV": 33, "1.5 eV": 33, "2 eV": 36, "3 eV": 19, "5 eV": 8.9}, "colour_CIELAB": {"L*": 83, "a*": -1, "b*": -1, "C*": 1}, "sunlight_absorbed_by_an_opaque_piece_percent": 41, "daylight_through_a_10_nm_film_percent": 12, "width_of_hyperbolic_range_eV": 0.0, "absorption_of_a_small_sphere_in_water_um2_per_um3": {"400 to 700 nm": 9.6, "700 to 1350 nm": 3.2}, "mean_interband_ε2_from_800_to_2500_nm": 35}, "structure": {"cell": {"a": 9.104, "b": 10.331, "c": 9.14}, "sites": [["Sr", "4c", 0, 0.1237, 0.25], ["Ir", "8d", 0.25, 0.25, 0], ["Al", "8e", 0.2246, 0, 0], ["Al", "8f", 0, 0.1619, 0.6027], ["Al", "8f", 0, 0.3798, 0.0537], ["Al", "8g", 0.1467, 0.628, 0.25], ["Al", "8g", 0.2256, 0.3664, 0.25]], "relaxed_in": "r²SCAN", "starting_structure": "a calculated one from the Alexandria database"}, "ground_state": {"method": "r²SCAN", "program": "dft", "energy_above_hull_meV_per_atom": 0, "magnetic_order": "none"}, "notes_on_the_results": {"notes": ["The free electrons' plasma energy is 2.61 eV (2.6 along a, 2.5 along b and 2.8 along c). The plasmon is given for light polarised along c, where the crystal conducts best. That polarisation's ε₁ first rises through zero at 0.53 eV, but with an ε₂ of 45 that is too damped to count as a plasmon. The lowest zero that is sharp, or has little loss, is the plasmon at 16.69 eV.", "For light polarised along c, the ε₂ of the transitions between bands is already over 1 at 0.3 eV, the lowest energy that is looked at, so no onset is given. A clear window, in which it stays under 1 just above the plasmon, is looked for only where the plasmon lies under 5 eV.", "At 633 nm, depending on the polarisation, it reflects 58% along a, 60% along b and 62% along c, a contrast of 4 points.", "The absorption of a small sphere of it in water has no strong, clear peak between 0.5 and 5 eV, but rises to 59 μm² per μm³ by 5 eV. The sphere's plasmon needs ε₁ near −3.5 and a small ε₂.", "From 2.18 eV to 2.34 eV, ε₁ is negative for one polarisation and positive for another, and that is the widest of several such stretches. But to count as hyperbolic it has to be larger in size than ε₂ in both, and no such range is 0.05 eV wide. Within that stretch it comes nearest at 2.28 eV, where ε is −1.2 + 34i along a, 1.6 + 32i along b and −1.6 + 32i along c."]}, "run_times": {"this_property": ["r²SCAN single point with independent-particle optics (26 atoms, 150 k-points, 75-point k-mesh for the optics, 233 bands, k·p interpolation between the k-points): 69 s on 16 vCPUs (AMD EPYC)."]}}